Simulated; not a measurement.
{"material": "amorphous SiO₂/largely crystalline HfO₂ with an oxide layer of 50% Ba and 50% Mg", "family": "dipole layers between amorphous silica and largely crystalline hafnia", "design": {"dopant": "Ba", "codopant": "Mg", "share": 50}, "added_cations_1e14_per_cm2": {"Ba": 3.63, "Mg": 3.63}, "method": "Learned potentials made this structure. NEP89 quenched the two films, and PET-MAD relaxed them, and then, with every mass set to 25 u, melted the middle of the stack at 5000 K, held it at 3200 K for 4.5 ps, cooled it to 1400 K in 9 ps and then to 100 K, and relaxed it. r²SCAN at 500 eV (PAW, Γ point, dipole correction) then relaxed it for up to 12 steps, towards 0.12 eV/Å. Atoms tagged 0 stayed where the potentials put them, and those tagged 2 moved as one body. The undoped stacks' and crystalline oxides' values were calculated beforehand in the DFT code, with the same PAW files. A threshold shift is the vacuum step of a blank, which is the same stack with a layer of HfO₂, less this stack's.", "check_against_measurements": "This method missed its check: for six elements, differences between mean shifts were 0.32 V off, where 0.25 was allowed and predicting no change gives 0.44. That supports a large change's direction, and not its size. The other quantities are unchecked. No measured shift was compared for Ba.", "limits": "There is no silicon channel, gate metal or fixed charge, and the layer was put at the interface by hand. The potentials have no explicit long-range electrostatics. PET-MAD's energies favour large dipoles more than r²SCAN's do, so it probably exaggerates differences between layers. The slab's free faces can set its gap. The melt's height is fixed by an assumed volume for each oxide, which the added thickness mostly repeats.", "note": "This is one small glass. Its step scatters from glass to glass by 0.6 to 1.2 V, depending on the layer, so only the mean of many is a prediction. A state's shares are as the DFT code divides it among the atoms, and another division would give other shares.", "zero_of_the_shifts": "The blank only adds HfO₂ to HfO₂, which should shift nothing, yet its vacuum step lies 0.26 ± 0.05 V from that of the stack with no layer, for an unknown cause. So the zero of these shifts is unsure by about that much, and those from the blank were mostly more negative than the measured ones.", "threshold_shift_of_all_cells_V": {"mean": -0.983, "standard_error": 0.074, "cells": 128, "mean_from_the_stack_with_no_layer": -0.718}, "r2SCAN": {"vacuum_step_hafnia_less_silica_eV": -0.213, "slab_gap_eV": 4.034, "highest_filled_state_shares": {"O": 0.95, "Si": 0.01, "Hf": 0.01, "Mg": 0.01, "Ba": 0.01}, "lowest_empty_state_shares": {"O": 0.69, "Si": 0.21, "Hf": 0.01, "Mg": 0.02, "Ba": 0.06}, "threshold_shift_V": -1.358, "largest_force_left_eV_per_angstrom": 0.072, "dopants": {"Ba": {"effective_coordination_number": 4.92, "oxygen_bond_angstrom": 2.723, "share_of_its_oxygens_on_Si": 0.65, "share_of_its_oxygens_on_Hf": 0.4}, "Mg": {"effective_coordination_number": 3.61, "oxygen_bond_angstrom": 2.006, "share_of_its_oxygens_on_Si": 0.36, "share_of_its_oxygens_on_Hf": 0.64}}, "Si_O_Si_bridges": 42, "oxygens_on_one_Si": 11, "O_O_bonds": 0}, "structure_from_the_learned_potentials": {"cell_angstrom": [10.5, 10.5, 29.0], "elements": "O Si Si O O Si Si O O Si O O O O O O Si Si O O O O O Si O O O O O Si O O Si Si Si O O O O O Si O Si O O Si O Si O O O O O O Si Si Si O Si O Si O O O O O Si Si Si O O O O O O O Hf O O Hf Hf O Hf O Hf O O Hf O O O Hf O O Hf O Hf O O Hf O O O O Hf O O O Hf Hf O O O Hf O Hf O Hf O O O Hf O Hf O Hf O O O Hf O O Hf O O Hf O Hf O O O Hf O O Mg Ba Mg O O O O Ba O O Mg Ba O Mg O Ba", "tags": "0111011010010010000011001111000001011000110100110100011000110100110110001221211212112121121222211112112222122112222121112112211212111221221121221111111111111111", "positions_angstrom": [[3.617, 1.126, 7.429], [0.521, 9.844, 12.95], [6.704, 3.063, 11.526], [8.189, 0.625, 10.383], [2.63, 7.328, 5.602], [6.524, 5.909, 11.621], [1.464, 1.322, 10.855], [6.095, 4.151, 5.839], [6.934, 9.525, 12.238], [1.507, 3.139, 6.225], [9.418, 0.23, 6.056], [1.968, 8.101, 10.166], [2.141, 4.634, 5.986], [0.182, 6.115, 6.048], [6.307, 2.616, 10.015], [10.441, 2.784, 5.892], [6.279, 2.517, 6.029], [1.749, 6.162, 6.378], [7.219, 9.412, 6.907], [8.988, 1.961, 7.979], [6.142, 8.304, 14.939], [0.817, 0.219, 14.203], [2.459, 2.173, 5.328], [8.832, 9.543, 7.008], [5.801, 4.468, 11.522], [4.125, 9.218, 10.371], [8.654, 8.504, 10.473], [0.815, 8.266, 12.802], [9.32, 8.074, 6.612], [2.61, 7.685, 8.698], [4.846, 8.746, 6.369], [6.202, 2.205, 7.628], [6.778, 5.261, 6.829], [8.222, 9.809, 11.409], [9.443, 6.507, 6.984], [1.735, 10.3, 11.601], [8.265, 3.336, 11.792], [1.699, 2.822, 7.82], [9.465, 6.393, 8.615], [7.808, 2.2, 5.577], [0.102, 6.758, 12.798], [5.402, 7.007, 11.189], [3.26, 8.761, 6.145], [10.204, 6.522, 11.152], [5.09, 1.649, 5.313], [9.194, 1.832, 6.354], [2.758, 1.63, 9.913], [2.82, 8.94, 11.353], [9.324, 9.931, 8.507], [7.757, 6.029, 10.558], [3.969, 6.852, 9.011], [2.619, 8.9, 7.623], [6.53, 4.688, 8.329], [0.212, 1.221, 9.796], [5.934, 1.94, 14.165], [3.077, 2.262, 8.456], [6.088, 8.315, 7.275], [6.265, 6.781, 6.785], [9.008, 6.986, 10.157], [3.512, 8.558, 12.731], [3.602, 1.123, 5.798], [1.074, 2.418, 11.906], [8.343, 5.433, 6.485], [1.749, 6.509, 7.986], [9.564, 10.208, 12.318], [9.282, 6.889, 13.694], [5.746, 3.326, 8.706], [9.253, 0.859, 9.196], [4.906, 7.85, 9.942], [5.972, 8.356, 8.908], [3.092, 10.142, 5.295], [4.138, 3.494, 8.556], [3.616, 2.492, 16.652], [0.222, 7.877, 21.681], [0.27, 9.629, 23.636], [7.379, 1.702, 14.872], [1.636, 9.627, 22.161], [6.642, 5.598, 16.013], [3.551, 6.21, 16.223], [6.885, 2.62, 22.18], [10.487, 7.927, 19.573], [5.474, 0.875, 21.691], [8.031, 2.616, 18.361], [1.355, 2.703, 19.995], [9.477, 4.371, 23.272], [1.209, 7.872, 17.913], [8.329, 9.624, 23.701], [10.414, 4.486, 19.475], [6.286, 7.757, 17.827], [7.996, 4.37, 21.893], [6.63, 1.126, 17.96], [6.885, 6.121, 22.179], [3.072, 9.625, 23.696], [8.331, 6.124, 23.701], [1.636, 2.626, 22.159], [6.663, 9.609, 20.089], [5.43, 8.039, 19.57], [4.24, 9.864, 19.361], [8.96, 4.362, 17.904], [6.888, 9.622, 22.175], [1.418, 9.57, 20.062], [3.707, 4.699, 18.624], [5.515, 2.62, 23.652], [5.47, 4.37, 21.693], [1.635, 6.127, 22.161], [2.751, 7.877, 21.877], [9.521, 9.612, 19.173], [8.0, 7.872, 21.888], [9.475, 7.873, 23.271], [5.329, 4.192, 19.636], [6.332, 6.079, 19.901], [5.471, 7.866, 21.693], [8.33, 2.62, 23.705], [9.477, 0.874, 23.27], [5.516, 6.119, 23.652], [2.599, 9.425, 18.285], [0.22, 4.376, 21.68], [5.572, 0.839, 19.581], [6.09, 1.977, 12.518], [9.227, 6.36, 19.365], [0.272, 2.626, 23.637], [2.631, 2.81, 18.312], [6.717, 2.635, 20.098], [4.218, 4.374, 23.274], [5.514, 9.623, 23.642], [2.438, 6.134, 17.885], [1.253, 4.386, 17.895], [2.754, 0.875, 21.875], [6.399, 4.068, 17.968], [4.218, 7.873, 23.274], [1.31, 6.092, 19.974], [3.586, 9.493, 16.565], [0.055, 0.902, 19.396], [2.749, 4.379, 21.877], [0.271, 6.124, 23.638], [7.549, 6.892, 14.807], [0.224, 0.88, 21.679], [4.22, 0.873, 23.272], [1.756, 0.844, 18.128], [9.368, 2.66, 19.868], [8.002, 0.873, 21.885], [7.646, 6.025, 17.819], [3.073, 2.626, 23.688], [3.073, 6.127, 23.693], [5.378, 9.404, 13.407], [8.046, 9.858, 16.802], [4.8, 7.855, 16.378], [5.207, 3.341, 14.558], [3.653, 7.524, 18.752], [8.612, 7.202, 16.56], [9.463, 1.37, 17.699], [9.633, 2.314, 14.0], [4.202, 2.383, 19.541], [1.138, 5.596, 13.098], [5.216, 4.077, 16.327], [10.194, 4.013, 10.387], [4.958, 0.62, 14.366], [3.611, 0.759, 15.72], [6.723, 6.123, 13.163], [3.63, 5.497, 13.612]]}, "structure_after_r2SCAN": {"cell_angstrom": [10.5, 10.5, 29.0], "elements": "O Si Si O O Si Si O O Si O O O O O O Si Si O O O O O Si O O O O O Si O O Si Si Si O O O O O Si O Si O O Si O Si O O O O O O Si Si Si O Si O Si O O O O O Si Si Si O O O O O O O Hf O O Hf Hf O Hf O Hf O O Hf O O O Hf O O Hf O Hf O O Hf O O O O Hf O O O Hf Hf O O O Hf O Hf O Hf O O O Hf O Hf O Hf O O O Hf O O Hf O O Hf O Hf O O O Hf O O Mg Ba Mg O O O O Ba O O Mg Ba O Mg O Ba", "tags": "0111011010010010000011001111000001011000110100110100011000110100110110001221211212112121121222211112112222122112222121112112211212111221221121221111111111111111", "positions_angstrom": [[3.617, 1.126, 7.429], [0.459, 9.805, 12.922], [6.758, 3.065, 11.485], [8.148, 0.627, 10.356], [2.63, 7.328, 5.602], [6.511, 5.887, 11.574], [1.461, 1.303, 10.865], [6.095, 4.151, 5.839], [6.878, 9.526, 12.196], [1.507, 3.139, 6.225], [9.418, 0.23, 6.056], [1.951, 8.068, 10.166], [2.141, 4.634, 5.986], [0.182, 6.115, 6.048], [6.308, 2.592, 9.997], [10.441, 2.784, 5.892], [6.279, 2.517, 6.029], [1.749, 6.162, 6.378], [7.219, 9.412, 6.907], [8.988, 1.961, 7.979], [6.029, 8.304, 14.847], [0.697, 0.212, 14.162], [2.459, 2.173, 5.328], [8.832, 9.543, 7.008], [5.806, 4.443, 11.472], [4.091, 9.214, 10.346], [8.499, 8.5, 10.363], [0.833, 8.24, 12.822], [9.32, 8.074, 6.612], [2.61, 7.685, 8.698], [4.846, 8.746, 6.369], [6.202, 2.205, 7.628], [6.778, 5.261, 6.829], [8.154, 9.79, 11.342], [9.443, 6.507, 6.984], [1.704, 10.27, 11.586], [8.316, 3.366, 11.723], [1.699, 2.822, 7.82], [9.465, 6.393, 8.615], [7.808, 2.2, 5.577], [0.053, 6.77, 12.779], [5.371, 6.987, 11.182], [3.26, 8.761, 6.145], [10.13, 6.636, 11.145], [5.09, 1.649, 5.313], [9.194, 1.832, 6.354], [2.742, 1.61, 9.901], [2.791, 8.929, 11.338], [9.324, 9.931, 8.507], [7.716, 6.011, 10.493], [3.969, 6.852, 9.011], [2.619, 8.9, 7.623], [6.53, 4.688, 8.329], [0.182, 1.242, 9.841], [5.915, 2.005, 14.123], [3.077, 2.262, 8.456], [6.088, 8.315, 7.275], [6.265, 6.781, 6.785], [8.942, 6.996, 10.118], [3.498, 8.54, 12.703], [3.602, 1.123, 5.798], [1.143, 2.374, 11.962], [8.343, 5.433, 6.485], [1.749, 6.509, 7.986], [9.524, 10.095, 12.232], [9.278, 6.893, 13.724], [5.746, 3.326, 8.706], [9.24, 0.87, 9.2], [4.903, 7.855, 9.942], [5.972, 8.356, 8.908], [3.092, 10.142, 5.295], [4.138, 3.494, 8.556], [3.45, 2.578, 16.513], [-0.021, 7.919, 21.523], [0.028, 9.67, 23.478], [7.326, 1.842, 14.917], [1.394, 9.668, 22.003], [6.532, 5.605, 15.893], [3.396, 6.227, 16.087], [6.643, 2.662, 22.021], [10.281, 7.964, 19.408], [5.231, 0.916, 21.533], [7.811, 2.651, 18.196], [1.126, 2.763, 19.826], [9.234, 4.413, 23.113], [1.0, 7.91, 17.733], [8.086, 9.666, 23.543], [10.208, 4.51, 19.325], [6.062, 7.787, 17.699], [7.754, 4.412, 21.734], [6.381, 1.18, 17.796], [6.642, 6.163, 22.021], [2.829, 9.666, 23.537], [8.088, 6.166, 23.543], [1.393, 2.668, 22.0], [6.428, 9.654, 19.925], [5.188, 8.091, 19.428], [4.014, 9.915, 19.182], [8.747, 4.402, 17.782], [6.646, 9.664, 22.017], [1.2, 9.607, 19.886], [3.466, 4.754, 18.521], [5.272, 2.662, 23.494], [5.227, 4.411, 21.535], [1.392, 6.168, 22.003], [2.509, 7.919, 21.719], [9.302, 9.651, 19.019], [7.757, 7.914, 21.73], [9.233, 7.915, 23.113], [5.098, 4.224, 19.494], [6.121, 6.12, 19.747], [5.228, 7.907, 21.534], [8.087, 2.662, 23.546], [9.235, 0.915, 23.112], [5.273, 6.16, 23.494], [2.378, 9.466, 18.106], [-0.023, 4.417, 21.521], [5.347, 0.878, 19.435], [6.185, 1.979, 12.497], [9.01, 6.393, 19.251], [0.03, 2.668, 23.478], [2.414, 2.86, 18.163], [6.496, 2.671, 19.937], [3.976, 4.416, 23.115], [5.272, 9.664, 23.484], [2.228, 6.173, 17.732], [1.034, 4.423, 17.714], [2.511, 0.916, 21.717], [6.185, 4.124, 17.842], [3.976, 7.915, 23.115], [1.091, 6.133, 19.798], [3.431, 9.545, 16.42], [-0.16, 0.936, 19.234], [2.507, 4.42, 21.719], [0.029, 6.166, 23.479], [7.466, 6.92, 14.773], [-0.018, 0.922, 21.521], [3.977, 0.915, 23.114], [1.548, 0.899, 17.966], [9.141, 2.67, 19.708], [7.76, 0.914, 21.726], [7.436, 6.073, 17.769], [2.83, 2.667, 23.53], [2.83, 6.169, 23.534], [5.33, 9.445, 13.363], [7.82, 9.901, 16.69], [4.621, 7.896, 16.248], [5.111, 3.385, 14.429], [3.42, 7.577, 18.596], [8.442, 7.268, 16.538], [9.26, 1.416, 17.525], [9.627, 2.347, 14.066], [3.979, 2.424, 19.376], [1.061, 5.545, 12.934], [5.044, 4.116, 16.203], [10.409, 4.123, 10.571], [4.963, 0.669, 14.319], [3.593, 0.83, 15.65], [6.755, 6.098, 13.102], [3.621, 5.568, 13.501]]}, "run_times": ["melt and quench of 2 cells with the learned potential PET-MAD, 64 runs (160 atoms): 2,010 to 4,848 s each on 4 vCPUs (AMD EPYC, Intel Xeon).", "r²SCAN relaxation, 128 runs (160 atoms): 110 to 1,041 s each on 16 vCPUs (AMD EPYC, Intel Xeon).", "HSE06 single point, 4 runs (160 atoms): 398 to 559 s each on 16 vCPUs (AMD EPYC)."]}